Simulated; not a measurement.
{"formula": "Ir2CoSi", "space_group": "Cmcm", "property": "optical response and colour of a metal", "method": {"name": "r²SCAN", "program": "dft", "known_error": "In our tests on 21 metals, its reflectance near 633 nm missed the measured one by 4 percentage points in the median, but by 19 to 28 in copper, TiN and AuAl₂, and in an earlier test by 38 in VN."}, "notes": ["The spectrum is that of independent particles, without local fields or spin–orbit coupling. The free electrons' damping isn't calculated, but taken as 0.1 eV. The transitions between bands are smeared by 0.1 eV, and their lifetimes, which would smooth peaks and dips, are left out.", "A reflectance is a flat surface's at normal incidence, and the colour is that of its mirror reflection in daylight. They and ε are means over polarisations. The film is free-standing and has that mean ε, and the sunlight is AM1.5G. The sphere is far smaller than the wavelength, and a value for a range is a mean over photon energy.", "These are the figures of the magnetic order that is given, and can change much with that order. The plasma energy and colour can be far off if the moments are false.", "The lowest plasmon is taken as the first energy at which ε₁ rises through zero with an ε₂ under 2, or under 5 if that zero is sharp.", "The remaining notes are on the crystal's structure and ground state.", "r²SCAN puts the magnetic metals Cr, Fe and Co too low in energy beside many of their compounds, so one that has been made can seem unstable, most of all where that element is among its competing phases.", "r²SCAN can give a metal moments that are too large, or that the real one lacks, and can choose the wrong order."], "caution": "The crystal's structure or ground state is in some doubt; see the notes after the results.", "values": {"unscreened_plasma_energy_of_free_electrons_eV": 4.75, "least_unscreened_plasma_energy_over_polarisations_eV": 3.16, "polarisation_of_plasmon_and_onset": "along a", "lowest_plasmon_eV": null, "interband_onset_eV": null, "reflectance_percent": {"450 nm": 50, "550 nm": 51, "633 nm": 52, "650 nm": 52}, "permittivity_at_633_nm": {"ε1": 3.4, "ε2": 21}, "interband_ε2": {"0.5 eV": 55, "0.75 eV": 37, "1 eV": 28, "1.25 eV": 23, "1.5 eV": 23, "2 eV": 20, "3 eV": 17, "5 eV": 9.0}, "colour_CIELAB": {"L*": 77, "a*": 0, "b*": 1, "C*": 1}, "sunlight_absorbed_by_an_opaque_piece_percent": 43, "daylight_through_a_10_nm_film_percent": 23, "width_of_hyperbolic_range_eV": 0.0, "absorption_of_a_small_sphere_in_water_um2_per_um3": {"400 to 700 nm": 13, "700 to 1350 nm": 5.6}, "mean_interband_ε2_from_800_to_2500_nm": 32}, "structure": {"cell": {"a": 2.791, "b": 10.389, "c": 7.167}, "sites": [["Ir", "8f", 0, 0.1289, 0.0412], ["Co", "4c", 0, 0.4688, 0.25], ["Si", "4c", 0, 0.7599, 0.25]], "relaxed_in": "r²SCAN", "starting_structure": "a calculated one from the Alexandria database"}, "ground_state": {"method": "r²SCAN", "program": "dft", "energy_above_hull_meV_per_atom": 106, "magnetic_order": "ferromagnetic", "kind_of_order_is_decided_in_this_method": false}, "notes_on_the_results": {"notes": ["The free electrons' plasma energy is 4.75 eV (6.0 along a, 3.2 along b and 4.6 along c). The plasmon is given for light polarised along a, where the crystal conducts best. That polarisation's ε₁ first rises through zero at 1.47 eV, but with an ε₂ of 21 that is too damped to count as a plasmon. That polarisation has no plasmon up to 24 eV.", "For light polarised along a, the ε₂ of the transitions between bands is already over 1 at 0.3 eV, the lowest energy that is looked at, so no onset is given.", "At 633 nm, depending on the polarisation, it reflects 55% along a, 50% along b and 50% along c, a contrast of 5 points.", "The absorption of a small sphere of it in water has no strong, clear peak between 0.5 and 5 eV, but rises to 50 μm² per μm³ by 5 eV. The sphere's plasmon needs ε₁ near −3.5 and a small ε₂.", "From 3.20 eV to 5.16 eV, ε₁ is negative for one polarisation and positive for another, and that is the widest of several such stretches. But to count as hyperbolic it has to be larger in size than ε₂ in both, and no such range is 0.05 eV wide. Within that stretch it comes nearest at 3.64 eV, where ε is −1.2 + 12i along a, 1.7 + 15i along b and 0.55 + 15i along c.", "The remaining notes are on the crystal's structure and ground state.", "The magnetic order is undecided, since the lowest states are too close to rank with confidence."]}, "run_times": {"this_property": ["r²SCAN single point with independent-particle optics (8 atoms, 864 k-points, 124 bands, k·p interpolation between the k-points, spin-polarised): 1.9 min on 16 vCPUs (Intel Xeon)."]}}